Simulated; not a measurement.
{"formula": "SrHfSiO5", "space_group": "C2/c", "property": "Seebeck coefficient against doping and temperature", "of": {"carriers": "holes"}, "method": {"name": "Boltzmann equation at a constant relaxation time, on HSE06's bands with spin–orbit coupling, as our own script fitted them to its levels and r²SCAN's", "program": "The DFT code and BoltzTraP2 26.3.1", "known_error": "In our only tests with gaps over 1 eV in r²SCAN, on three oxides and TiCoSb, whose gaps reach 2.2 eV, it fell short of all 14 measured coefficients, typically by a third."}, "notes": ["BoltzTraP2 interpolated the bands from 432 k-points that symmetry leaves distinct, and misses further points near the edges by about 2 meV.", "Each mass is that of one parabolic band with as many holes and the same conductivity or Seebeck coefficient.", "While one sign of carrier conducts, the coefficient depends on how the relaxation time changes with energy, and not on its length. The second set of values has scattering in proportion to the density of states, which in doped crystals missed measurements by more, nearly always falling short, and sometimes had the wrong sign.", "Doping only moves the Fermi level in the static crystal's bands, which is crude at 10²¹ per cm³. Phonon drag and polarons are left out, and whether the crystal can be so doped or so heated isn't calculated.", "The remaining notes are on the crystal's structure and ground state.", "The gap in r²SCAN is typically 20 to 30% too narrow, by our tests."], "caution": "Some of these results are doubtful; see the notes after them.", "values": {"net_doping_per_cm3": [1e+18, 1e+19, 1e+20, 1e+21], "seebeck_coefficient_microvolt_per_K": {"300 K": [720, 521, 322, 117], "600 K": [766, 567, 369, 169], "900 K": [798, 600, 402, 203]}, "seebeck_coefficient_with_scattering_by_density_of_states_microvolt_per_K": {"300 K": [716, 518, 320, 114], "600 K": [748, 550, 350, 144], "900 K": [774, 575, 376, 174]}, "seebeck_coefficient_by_axis_microvolt_per_K": {"best conducting": {"300 K": [718, 519, 320, 113], "600 K": [755, 557, 358, 155], "900 K": [783, 585, 386, 186]}, "second": {"300 K": [776, 578, 386, 247], "600 K": [902, 704, 505, 303], "900 K": [904, 705, 506, 302]}, "third": {"300 K": [779, 580, 384, 205], "600 K": [859, 660, 462, 261], "900 K": [886, 688, 489, 289]}}, "conductivity_over_relaxation_time_1e18_per_ohm_m_s": {"300 K": [0.018, 0.18, 1.8, 17], "600 K": [0.014, 0.14, 1.4, 12], "900 K": [0.0099, 0.099, 0.98, 8.9]}, "conductivity_over_relaxation_time_by_axis_1e18_per_ohm_m_s": {"best conducting": {"300 K": [0.053, 0.53, 5.3, 48], "600 K": [0.038, 0.38, 3.7, 33], "900 K": [0.026, 0.26, 2.5, 23]}, "second": {"300 K": [0.0012, 0.012, 0.12, 1.3], "600 K": [0.0023, 0.024, 0.24, 2.7], "900 K": [0.003, 0.03, 0.3, 3.2]}, "third": {"300 K": [0.00054, 0.0054, 0.055, 0.62], "600 K": [0.00079, 0.0079, 0.08, 0.87], "900 K": [0.00088, 0.0088, 0.088, 0.91]}}, "fermi_level_below_the_valence_band_top_eV": {"300 K": [-0.16, -0.1, -0.04, 0.03], "600 K": [-0.37, -0.25, -0.13, 0.0], "900 K": [-0.6, -0.42, -0.24, -0.05]}, "conductivity_mass_in_electron_masses": {"300 K": [1.5, 1.5, 1.5, 1.7], "600 K": [2.1, 2.1, 2.1, 2.3], "900 K": [2.9, 2.9, 2.9, 3.2]}, "seebeck_mass_in_electron_masses": {"300 K": [5.8, 5.7, 5.6, 4.4], "600 K": [4.1, 4.1, 4.1, 3.6], "900 K": [3.5, 3.5, 3.5, 3.3]}, "highest_power_factor_over_relaxation_time_1e10_W_per_m_K2_s": {"300 K": 29, "600 K": 35, "900 K": 37}, "doping_at_that_power_factor_per_cm3": {"300 K": 5e+20, "600 K": 8e+20, "900 K": 1e+21}, "seebeck_coefficient_at_that_power_factor_microvolt_per_K": {"300 K": 187, "600 K": 192, "900 K": 203}, "gap_of_these_bands_eV": 6.45}, "structure": {"cell": {"a": 6.871, "b": 9.138, "c": 7.437, "beta": 113.7}, "sites": [["Sr", "4e", 0, 0.334, 0.25], ["Hf", "4a", 0, 0, 0], ["Si", "4e", 0, 0.6833, 0.25], ["O", "4e", 0, 0.0766, 0.25], ["O", "8f", 0.0956, 0.2129, 0.6234], ["O", "8f", 0.1809, 0.4265, 0.9016]], "relaxed_in": "r²SCAN", "starting_structure": "a calculated one from the Alexandria database"}, "ground_state": {"method": "r²SCAN", "program": "dft", "energy_above_hull_meV_per_atom": 8, "magnetic_order": "none"}, "notes_on_the_results": {"notes": ["The bands are r²SCAN's, corrected by a fit to HSE06's own levels at 40 k-points. Near the edges the fit misses a point that is left out of it by about 2 meV, on average.", "The bands have a gap of 6.45 eV, against a gap of 5.32 eV in r²SCAN with spin–orbit coupling.", "Within 0.3 eV of their top, the valence bands have maxima at the zone-boundary point k = (0.5, 0.5, 0) (one valley) and at a point near k = (0.39, 0, −0.13) (2 valleys, 0.10 eV lower). Here k is in the reciprocal axes of the conventional cell. Valleys with a barrier of under 15 meV between them count as one.", "The values without an axis are for grains of all orientations side by side. In so low a symmetry the axes are the conductivity's principal ones, which are found anew at each doping and temperature. It can conduct under 5% as well along the second and along the third as it does at best, so the coefficient there is of little use.", "The highest power factor is sought among the dopings of 10¹⁷ to 10²¹ per cm³ that give the coefficient the carriers' own sign, and leave the Fermi level within 0.5 eV of the gap. At 900 K it is still rising at one of those limits."]}, "run_times": {"this_property": ["r²SCAN+SOC single point with band energies, 8 runs (16 atoms, 45 k-points): from 10 s (bands at 10 k-points) to 78 s (bands at 77 k-points) on 16 vCPUs, summing to 4.5 min.", "Gaussian-process model of a hybrid's correction to the bands, 3 runs: 4 to 6 s each on 4 vCPUs (Intel Xeon), summing to 15 s.", "HSE06+SOC single point with band energies, 3 runs (16 atoms, 3×3×3 k-mesh, light settings): from 72 s (bands at 9 k-points) to 1.7 min (bands at 12 k-points) on 16 vCPUs, summing to 4.3 min.", "BoltzTraP2, band interpolation and Boltzmann transport (16 atoms, 14 bands, 432 irreducible k-points): 8 s on 4 vCPUs (Intel Xeon).", "BoltzTraP2, band interpolation and search for valleys (16 atoms, 14 bands, 432 irreducible k-points): 4 s on 4 vCPUs (Intel Xeon).", "Together these used 2.4 vCPU-hours."]}}